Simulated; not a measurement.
{"series": "The ions of Ru(EtCp)₂₋ₙMeₙ, in the gas", "what_changes": "the number of EtCp ligands that Me replaces, n", "about": "These values are gathered from the members' own records, and the series may have further members that aren't given here. A pair of members is compared in the methods that have both. The methods disagree on it if two put it in opposite orders, each by more than any stated margin, and it's otherwise too close to tell if one is within that margin. Signs are counted likewise. A percentage is null where the mean size is within the margin. Agreement between methods doesn't show that they're right.", "quantities": [{"quantity": "the vertical ionisation energy, in eV", "methods_and_checks": ["Single points in PySCF, in a triple-zeta basis with diffuse functions (quadruple zeta for CCSD(T)), on ωB97X-D3(BJ) structures, with a shared spin–orbit shift and, unless the value is vertical, zero-point energy. A member may never have been made. The check that follows covers only the members that are marked as within it. On 24 measured vertical ionisation energies of transition metals' compounds (d⁰ and d¹⁰ halides and oxides, metallocenes and two carbonyls), ωB97M-V is off by a mean of 0.22 eV (2.3%), which passes the limit of 5% that was set beforehand, as do its trends."], "members": [{"member": "Ru(EtCp)2", "note": "It's within the check. In PBE0-D3(BJ) and r²SCAN-D4, Ru(EtCp)2⁺ at the neutral's structure slid away from the electronic state that it started in.", "ωB97M-V": 7.05, "PBE0-D3(BJ)": 6.96, "r²SCAN-D4": 6.97, "B2GP-PLYP-D3(BJ)": 7.2}, {"member": "Ru(EtCp)Me", "ωB97M-V": 7.06, "PBE0-D3(BJ)": 6.96, "r²SCAN-D4": 6.91, "B2GP-PLYP-D3(BJ)": 7.11}, {"member": "RuMe2", "note": "In r²SCAN-D4, RuMe2⁺ at the neutral's structure slid away from the electronic state that it started in.", "ωB97M-V": 7.49, "PBE0-D3(BJ)": 7.39, "r²SCAN-D4": 7.32, "B2GP-PLYP-D3(BJ)": 7.45, "CCSD(T)": 7.43}], "agreement": {"margin": 0.05, "all methods": {"on_each_member's_sign": {"agree": 3, "disagree": 0}, "on_each_pair's_order": {"agree": 2, "disagree": 0, "too_close_to_tell": 1}}, "PBE0-D3(BJ) against ωB97M-V": {"on_each_member's_sign": {"agree": 3, "disagree": 0}, "on_each_pair's_order": {"agree": 2, "disagree": 0, "too_close_to_tell": 1}, "mean_difference": -0.0967, "mean_absolute_difference_as_percent_of_the_mean_size": 1.3, "mean_absolute_difference_in_changes_between_members_as_percent_of_their_mean_size": 2.3}, "r²SCAN-D4 against ωB97M-V": {"on_each_member's_sign": {"agree": 3, "disagree": 0}, "on_each_pair's_order": {"agree": 2, "disagree": 0, "too_close_to_tell": 1}, "mean_difference": -0.133, "mean_absolute_difference_as_percent_of_the_mean_size": 1.9, "mean_absolute_difference_in_changes_between_members_as_percent_of_their_mean_size": 20.5}, "B2GP-PLYP-D3(BJ) against ωB97M-V": {"on_each_member's_sign": {"agree": 3, "disagree": 0}, "on_each_pair's_order": {"agree": 2, "disagree": 0, "too_close_to_tell": 1}, "mean_difference": 0.0533, "mean_absolute_difference_as_percent_of_the_mean_size": 1.1, "mean_absolute_difference_in_changes_between_members_as_percent_of_their_mean_size": 43.2}}}, {"quantity": "the adiabatic ionisation energy, in eV", "methods_and_checks": ["Single points in PySCF, in a triple-zeta basis with diffuse functions (quadruple zeta for CCSD(T)), on ωB97X-D3(BJ) structures, with a shared spin–orbit shift and, unless the value is vertical, zero-point energy. A member may never have been made. Each ion has the lowest form that any start reached. Other isomers weren't searched for, and may lie lower. The check that follows covers only the members that are marked as within it. On 23 measured adiabatic ionisation energies of transition metals' compounds (small oxides, carbonyls, Cp compounds and three monofluorides), ωB97M-V is off by a mean of 0.22 eV (2.9%), which passes the limit of 5% that was set beforehand, as do its trends."], "members": [{"member": "Ru(EtCp)2", "ωB97M-V": 6.88, "PBE0-D3(BJ)": 6.82, "r²SCAN-D4": 6.79, "B2GP-PLYP-D3(BJ)": 7.01}, {"member": "Ru(EtCp)Me", "ωB97M-V": 6.75, "PBE0-D3(BJ)": 6.66, "r²SCAN-D4": 6.57, "B2GP-PLYP-D3(BJ)": 6.79}, {"member": "RuMe2", "ωB97M-V": 7.39, "PBE0-D3(BJ)": 7.26, "r²SCAN-D4": 7.19, "B2GP-PLYP-D3(BJ)": 7.31, "CCSD(T)": 7.31}], "agreement": {"margin": 0.05, "all methods": {"on_each_member's_sign": {"agree": 3, "disagree": 0}, "on_each_pair's_order": {"agree": 3, "disagree": 0}}, "PBE0-D3(BJ) against ωB97M-V": {"on_each_member's_sign": {"agree": 3, "disagree": 0}, "on_each_pair's_order": {"agree": 3, "disagree": 0}, "mean_difference": -0.0933, "mean_absolute_difference_as_percent_of_the_mean_size": 1.3, "mean_absolute_difference_in_changes_between_members_as_percent_of_their_mean_size": 10.9}, "r²SCAN-D4 against ωB97M-V": {"on_each_member's_sign": {"agree": 3, "disagree": 0}, "on_each_pair's_order": {"agree": 3, "disagree": 0}, "mean_difference": -0.157, "mean_absolute_difference_as_percent_of_the_mean_size": 2.2, "mean_absolute_difference_in_changes_between_members_as_percent_of_their_mean_size": 17.2}, "B2GP-PLYP-D3(BJ) against ωB97M-V": {"on_each_member's_sign": {"agree": 3, "disagree": 0}, "on_each_pair's_order": {"agree": 3, "disagree": 0}, "mean_difference": 0.03, "mean_absolute_difference_as_percent_of_the_mean_size": 1.2, "mean_absolute_difference_in_changes_between_members_as_percent_of_their_mean_size": 32.8}}}, {"quantity": "the adiabatic electron affinity, in eV", "methods_and_checks": ["Single points in PySCF, in a triple-zeta basis with diffuse functions (quadruple zeta for CCSD(T)), on ωB97X-D3(BJ) structures, with a shared spin–orbit shift and, unless the value is vertical, zero-point energy. A member may never have been made. Each ion has the lowest form that any start reached. Other isomers weren't searched for, and may lie lower. The check that follows covers only the members that are marked as within it. On 36 measured adiabatic electron affinities of transition metals' compounds (mostly oxides and carbonyls, with only two halides), ωB97M-V is off by a mean of 0.20 eV (9.8%), which passes the limit of 12% that was set beforehand, as do its trends."], "members": [{"member": "Ru(EtCp)2", "note": "No form of Ru(EtCp)2⁻ was found that holds its electron and lies less than 1 eV above Ru(EtCp)2, in ωB97X-D3(BJ) and without zero-point energy."}, {"member": "Ru(EtCp)Me", "note": "The quartet of Ru(EtCp)Me⁻ lies too close to its doublet to be sure of its spin. "}, {"member": "RuMe2", "note": "The methods disagree on the spin of RuMe2⁻: the doublet is lower in r²SCAN-D4, by up to 0.07 eV. The relaxed RuMe2⁻ is taken as the quartet in every method.", "ωB97M-V": 1.04, "PBE0-D3(BJ)": 0.81, "r²SCAN-D4": 0.74, "B2GP-PLYP-D3(BJ)": 0.97, "CCSD(T)": 1.14}]}, {"quantity": "the peak of the total cross section for ionisation by electrons, in Å²", "methods_and_checks": ["The binary-encounter-Bethe (BEB) model, on PySCF's Hartree–Fock orbitals with its threshold moved to DFT's ionisation energy, or on G₀W₀'s levels from ωB97X-D3(BJ). Both have core potentials beyond Ne. On 1 measured peak cross section of a transition metal's compound, BEB on Hartree–Fock's levels is off by 0.30 Å² (2.0%), but that is too few to judge."], "members": [{"member": "Ru(EtCp)2", "BEB on Hartree–Fock's levels": 38.6, "BEB on G₀W₀'s levels": 44.3}, {"member": "Ru(EtCp)Me", "BEB on Hartree–Fock's levels": 25.1, "BEB on G₀W₀'s levels": 29.6}, {"member": "RuMe2", "BEB on Hartree–Fock's levels": 12.9, "BEB on G₀W₀'s levels": 14.9}], "agreement": {"BEB on G₀W₀'s levels against BEB on Hartree–Fock's levels": {"on_each_member's_sign": {"agree": 3, "disagree": 0}, "on_each_pair's_order": {"agree": 3, "disagree": 0}, "mean_difference": 4.07, "mean_absolute_difference_as_percent_of_the_mean_size": 15.9, "mean_absolute_difference_in_changes_between_members_as_percent_of_their_mean_size": 14.4}}}, {"quantity": "the mean static electronic polarisability, in Å³", "methods_and_checks": ["ωB97M-V without its VV10 term, in PySCF, with all electrons in x2c-TZVPPall and diffuse functions. The polarisability is the electronic part alone, from the dipole in small static fields. The check that follows covers only the members that are marked as within it. On 16 measured polarisabilities (of hydrides, halides, three metallocenes and OsO4), ωB97M-V is off by a mean of 0.31 Å³ (3.6%), which passes the limit of 6% that was set beforehand, as do its trends."], "members": [{"member": "Ru(EtCp)2", "note": "It's within the check.", "ωB97M-V": 26.4}, {"member": "Ru(EtCp)Me", "ωB97M-V": 18.5}, {"member": "RuMe2", "ωB97M-V": 10.8}]}]}